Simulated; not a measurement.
{"formula": "La3Al2Sn3", "space_group": "Cmcm", "property": "magnetic ground state among collinear orders", "method": {"name": "r²SCAN", "program": "dft", "known_error": "On metals with no moment on V to Ni or in an f shell in our tests, it told rightly whether a magnet has a net moment or is an antiferromagnet in 4 of 7, gave moments to 7 of 18 that have no magnetic order, and made weak magnets' moments several times too large. Its competing phases and elements may have used any of our builds. Put on one zero, their energies agreed within 0.13 meV per atom in nine of ten, but about one magnetic run in fifty ended in another state."}, "notes": ["The moments are spins alone, and a site's is that within a sphere whose radius is about 0.4 of its atom's shortest bond.", "A label such as La1 counts that element's sites, in the structure's order.", "The values with spin–orbit coupling rest on a further run, with no atom moved and the spins started along c. All the others leave it out."], "caution": "Some of these results are doubtful; see the notes after them.", "structure": {"cell": {"a": 4.54, "b": 12.108, "c": 16.081}, "sites": [["La", "4c", 0, 0.1497, 0.25], ["La", "8f", 0, 0.4377, 0.1099], ["Al", "8f", 0, 0.2742, 0.6101], ["Sn", "4c", 0, 0.8678, 0.25], ["Sn", "8f", 0, 0.1314, 0.0421]], "relaxed_in": "r²SCAN", "starting_structure": "a calculated one from the Alexandria database"}, "values": {"magnetic_order": "ferromagnetic", "kind_of_order_is_decided_in_this_method": false, "net_moment_μB_per_formula_unit": 0.89, "magnetisation_T": 0.047, "site_moments_μB": {"La1": 0.11, "La2": 0.11}, "spin_polarisation_at_fermi_level_percent": -58, "with_spin_orbit": {"net_spin_moment_μB_per_formula_unit": 0.83}, "without_it_on_the_same_k_points": {"net_spin_moment_μB_per_formula_unit": 0.84}, "list_of_orders": [{"order": "parallel spins", "energy_meV_per_magnetic_atom": 0}, {"order": "no moments", "energy_meV_per_magnetic_atom": 11.0}]}, "ground_state": {"method": "r²SCAN", "program": "dft", "energy_above_hull_meV_per_atom": 43}, "notes_on_the_results": {"notes": ["By their coarse meshes of k-points, the list's energies can be several meV off.", "The polarisation is averaged over about 0.1 eV, and is negative since it favours the minority spin.", "The magnetic order is undecided, since a rougher run with opposed spins, which are slight within the atomic spheres, ended near or below parallel spins and wasn't followed up. The values are for the lowest of the other states. DFT often gives a metal weak moments that the real one lacks, so this one's may not be real.", "No state is clearly lower than this one, of those found from seven collinear starts. The list's distances and energies, per La, are from rougher runs with fewer k-points, on the structure relaxed from parallel spins. With the two compared states relaxed and with the full k-points, the best other state lies 10.7 meV per La higher. One rougher run, whose opposed spins are slight within the atomic spheres, ended level with parallel spins, and isn't counted among the other states. So parallel spins may lead by less or not at all."]}}